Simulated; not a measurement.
{"formula": "GdMg2MnH8", "space_group": "P-3m1", "property": "magnetocrystalline anisotropy and orbital moments", "method": {"name": "r²SCAN with spin–orbit coupling, in the projected form, by second variation, and then self-consistently", "program": "dft", "known_error": "On insulators of Gd and Eu in our tests, the results that passed our checks missed the measured anisotropy by up to 0.4 meV for each such atom. r²SCAN has no unique form for spins that can tilt. On 60 random magnets with small cells, in the DFT code but with older PAW data and coarser k-meshes, the spin–orbit part in its multicollinear form, which we trust less, differed from the projected form's by a median of 21%, and had the other sign for 6."}, "notes": ["These values belong to the calculated collinear order, which may well not be the real one, and another order would have others.", "A half-filled f shell has next to no orbital moment, so its own anisotropy is small. In our tests on gadolinium and on compounds of it and of europium, the results that passed our checks missed the measured anisotropy by up to 0.4 meV for each such atom in insulators, in r²SCAN, and by up to 1.8 in metals, in PBEsol.", "The anisotropy is for 0 K, and includes the dipolar energy. We haven't tested the orbital moments against measurements.", "The remaining notes are on the crystal's structure and ground state.", "r²SCAN can choose the wrong magnetic order, or give one to a crystal that really has none."], "caution": "The crystal's structure or ground state is in some doubt; see the notes after the results.", "structure": {"cell": {"a": 4.484, "c": 5.92}, "sites": [["Gd", "1a", 0, 0, 0], ["Mg", "2d", "1/3", "2/3", 0.381], ["Mn", "1b", 0, 0, 0.5], ["H", "2d", "1/3", "2/3", 0.0474], ["H", "6i", 0.1648, 0.8352, 0.6653]], "relaxed_in": "r²SCAN", "starting_structure": "a calculated one from the Alexandria database"}, "values": {"anisotropy_constant_MJ_per_m3": -1.52, "anisotropy_energy_meV_per_magnetic_atom": -0.98, "easy_plane_at_right_angles_to": "c", "direction_is_clear_of_the_known_error": true, "field_that_turns_it_out_of_the_plane_T": 4.8, "spin_magnetisation_T": 0.79, "orbital_moments_μB": {"spins along c": {"Gd": 0.01, "Mn": 0.001}, "spins along a": {"Gd": 0.025, "Mn": -0.002}}}, "ground_state": {"method": "r²SCAN", "program": "dft", "energy_above_hull_meV_per_atom": 8, "magnetic_order": "ferromagnetic", "kind_of_order_is_decided_in_this_method": false}, "notes_on_the_results": {"notes": ["Spin–orbit coupling is added to the collinear state by second variation, and then self-consistently. In r²SCAN the spin moments within atomic spheres are Gd 6.88 μB. Without spin–orbit coupling, and on a rough k-mesh, the gap is about 0.9 eV. With the coupling, the narrowest in the self-consistent runs is 0.87 eV.", "The spins lie in the plane at right angles to c. Along c they cost 0.98 meV per magnetic atom more, so K = −1.52 MJ/m³.", "In meV per magnetic atom, the energy along a less that along c is made of −0.96 from spin–orbit coupling in second variation, +0.06 from making it self-consistent and −0.08 from the dipolar fields between the atoms (without a sample's shape). Half the change in each element's spin–orbit energy is Gd −0.72, Mg +0.00, Mn −0.18, H +0.00. That splits what two elements cause together equally between them, and would add up to the first part if second order were exact.", "Orbital moments are means over a site's atoms, projected on orthogonalised (Löwdin) atomic orbitals, in second variation, and positive where parallel to the atom's spin.", "As a magnet it has no easy axis, and so no magnetic hardness.", "The dipolar part is summed over the spin density of the run without spin–orbit coupling. It leaves out each atom's field on itself, taking an atom to be all the points that lie nearest to it.", "In its projected form, r²SCAN sees the spin density only along the direction that is being tested, so a tilt of the spins away from that direction has no exchange field.", "The finest k-mesh has 1,152 points, with a smearing of 0.05 eV. The directions are compared by their free energies at that smearing. The PAW data and the cutoff, of 561 eV, are the defaults of the DFT code.", "The remaining notes are on the crystal's structure and ground state.", "The magnetic order is undecided, since the lowest states are too close to rank with confidence.", "The gap depends on the order: in r²SCAN and on the same k-points, another state, with opposed spins and no net moment, has a gap that is 0.27 eV wider.", "At its size, the gap in r²SCAN is typically 20 to 40% too narrow, by our tests, and can be under half the real one."]}, "run_times": {"this_property": ["r²SCAN single point (12 atoms, 144 k-points, spin-polarised): 12 s on 8 vCPUs (Intel Xeon).", "NumPy and SciPy, dipolar sum over the spin density: 7 s on 8 vCPUs (Intel Xeon).", "r²SCAN single point with force-theorem magnetic anisotropy, continued from the converged state (12 atoms, 144 k-points, 1,152-point k-mesh for the non-self-consistent bands, spin-polarised): 70 s on 8 vCPUs (Intel Xeon).", "r²SCAN+SOC single point, 2 runs (12 atoms, 1,152 k-points, non-collinear): 83 s to 3.6 min each on 8 vCPUs (Intel Xeon).", "Together these used 52 vCPU-minutes."]}}